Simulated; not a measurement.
{"formula": "FeW(PO4)2", "space_group": "P2_1/m", "property": "band gap", "method": {"name": "HSE06, without phonons or spin–orbit coupling", "program": "dft", "known_error": "In our tests on 44 magnetic insulators of 3d metals, HSE06 missed the measured gap, mostly an edge of absorption, by 0.7 eV on average, and was usually too wide."}, "notes": ["Those differ slightly, which adds to the error of any difference between the runs, and can by itself fail a check.", "Spin–orbit coupling, which is left out, may change this gap.", "An atomic sphere holds only a third to three quarters of a 4d or 5d ion's spin.", "Coordinates of k are in the reciprocal axes of the conventional cell.", "The remaining notes are on the crystal's structure and ground state.", "The gap in r²SCAN+U may be too narrow, but a U on Mo or W can also open a gap in a crystal that is really a metal.", "The magnetic orders were compared without spin–orbit coupling, which is strong on W, and can change which is lowest.", "r²SCAN+U can choose the wrong magnetic order, or give one to a crystal that really has none."], "caution": "Some of these results are doubtful; see the notes after them.", "values": {"band_gap_eV": 1.65, "gap_type": "indirect", "valence_top_at": "zone-boundary point k = (0, 0.5, 0)", "conduction_bottom_at": "zone-boundary point k = (0.5, 0, 0)", "least_direct_gap_eV": 1.76, "least_direct_gap_at": "zone-boundary point k = (0.5, 0, −0.5)", "band_gap_with_spin_orbit_eV": null, "sizes_of_the_largest_moments_within_atomic_spheres_μB": {"Fe": 3.37, "W": 0.94}}, "structure": {"cell": {"a": 4.902, "b": 5.916, "c": 9.954, "beta": 92.96}, "sites": [["Fe", "2e", 0.0671, 0.25, 0.2253], ["W", "2e", 0.4234, 0.25, 0.7203], ["P", "2e", 0.6093, 0.25, 0.4151], ["P", "2e", 0.8638, 0.25, 0.9089], ["O", "2e", 0.1603, 0.25, 0.8732], ["O", "2e", 0.304, 0.25, 0.3924], ["O", "2e", 0.6943, 0.25, 0.5638], ["O", "2e", 0.8385, 0.25, 0.0582], ["O", "4f", 0.2562, 0.5441, 0.6583], ["O", "4f", 0.2992, 0.5519, 0.1642]], "relaxed_in": "r²SCAN+U (U = 2.5 eV on Fe and 3 eV on W)", "starting_structure": "a calculated one from the Materials Project"}, "ground_state": {"method": "r²SCAN+U", "program": "dft", "energy_above_hull_meV_per_atom": 54, "band_gap_eV": 1.56, "band_gap_with_spin_orbit_eV": 1.56, "magnetic_order": "antiferromagnetic"}, "notes_on_the_results": {"notes": ["HSE06 can hold up moments and open a false gap in a compound of a 4d or 5d metal that is really a metal, as many ruthenates and molybdates are.", "HSE06 with spin–orbit coupling isn't set up here for magnets. The change that the coupling makes in r²SCAN+U would leave a gap of 1.65 eV, but what it does to this partly filled shell there needn't hold in HSE06.", "The remaining notes are on the crystal's structure and ground state.", "The lowest calculated mixture of competing phases rests on the fitted energy of W, with which that metal's compounds are usually off by 0.1 eV for each of its atoms, and seldom by over 0.3. Alloys and other metal-rich compounds of W are left out in r²SCAN+U, and one of them might lower the mixture."]}, "run_times": {"this_property": ["HSE06 single point with band energies (24 atoms, 30 k-points, bands at 8 k-points, spin-polarised): 2.8 min on 16 vCPUs (AMD EPYC).", "PBEsol+U single point, 2 runs (24 atoms, 12 k-points, spin-polarised): 16 to 24 s each on 4 vCPUs (AMD EPYC).", "PBEsol+U search for the lowest filling of the orbitals (24 atoms, 12 k-points, spin-polarised, light settings): 2.3 min on 4 vCPUs (AMD EPYC).", "HSE06 single point with band energies (24 atoms, 30 k-points, bands at 8 k-points, spin-polarised): 7.4 min on 16 vCPUs (AMD EPYC).", "Together these used 2.9 vCPU-hours."]}}